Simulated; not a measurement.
{"defect": "Al in place of Hf", "place": "10.8 Å from the electrode's outer plane at interface 2, in the monoclinic HfO₂", "stack": "monoclinic HfO₂(010) between TiN(001) electrodes with 7.5 more O per nm²", "series": ["Al in place of the oxide's cation, in a stack of monoclinic HfO₂(010) between TiN(001) electrodes with 7.5 more O per nm², by its depth", "Impurities in place of the oxide's cation in the middle of the oxide, in a stack of monoclinic HfO₂(010) between TiN(001) electrodes with 7.5 more O per nm², by the element", "Al in place of the oxide's cation in the middle of the oxide, for monoclinic HfO₂ between electrodes, by the electrode"], "model": "The clean cell has 304 atoms and an area of 107 Å², with sides of 10.6 and 10.7 Å. It repeats the electrode and the oxide with no vacuum, so it's a shorted capacitor with two interfaces, whose outer planes of metal are 21.9 Å apart. The electrode is 5 atomic planes of rock-salt TiN(001). It's strained by +2.5% and −3.0% in the plane, to fit the oxide, which has r²SCAN's lattice. The oxide has 8 O atoms beyond its formula for each interface. From interface 1 to 2, its planes of 8 cations have 16, 16, 16, 16, 16, 16, 16 and 16 O atoms before, between and after them. The learned potential PET-MAD annealed its faces from 2200 K, with springs that kept the electrode whole and the layers from mixing. r²SCAN took the lowest of 3 such stacks, tried 14 local disturbances on it (none of the last round lowered it by over 0.06 eV), and relaxed its atoms and period. It is one model, and a real interface has many structures.", "method": "Plane-wave PAW DFT, with waves that fade out about a cutoff of 510 eV and end at 561, a shifted 2×2×1 k-mesh and 0.2 eV of Gaussian smearing, extrapolated to none. The meta-GGA r²SCAN and the screened hybrid HSE06 each relaxed all the atoms, and the meta-GGA LAK is a single point on r²SCAN's structures. Each functional's last run had a search for lower electronic states, and a free spin unless a note says otherwise. A hybrid gives the oxide the widest gap of these, and is the least suited to the metal. The learned potential PET-MAD relaxed 14 starts at this site. r²SCAN relaxed 4 of the resulting forms, and then the lowest with its ions moved as for a higher and a lower charge. HSE06 began from r²SCAN's lowest, from any near rival of another charge, and with those moves if a level lay near the Fermi level. Before r²SCAN's lowest form was chosen, another learned potential relaxed 64 distortions of the best so far, and r²SCAN relaxed 1 of the new forms that it gave. The lattice is the clean stack's. Every formation energy includes r²SCAN's step to a 4×4×1 mesh, which is +0.04 eV. The oxide's band edges are its bulk's in the same functional, lined up by the potential at its inner atoms. The cell is neutral, so any charge on the defect comes from the electrodes, whose Fermi level sets it. Every value is for this cell's 9.4 × 10¹³ defects per cm², with no correction to a lone defect. Inside the oxide that density favours smaller charges, lowers a positive defect's levels and raises a negative one's. No value has vibrations or temperature.", "known_errors": "Against 10 measured barriers for electrons, in stacks with stoichiometric interfaces, HSE06 was 1.34 eV off on average (42% of their size), mostly too low. That failed our check, as it did no better between like cases than predicting no change. Against 8 measured barriers for electrons, in stacks with oxidised interfaces, HSE06 was 0.80 eV off on average (25% of their size), mostly too low. That failed our check, as it did no better between like cases than predicting no change. A defect's shift of the barrier had the measured sign in 9 of 9 cases in HSE06, as a median over sites, though 7 of those medians were under 0.1 eV. No formation energy or size of a shift was checked. Where this model's barriers differ from a real gate's, a defect inside the oxide can take another charge there, and its energy differs by about its charge times that. In r²SCAN, doubling the cell's area (at one k-point) lowered the formation energies of charged defects inside the oxide by 0.07 to 0.21 eV in HfO₂ (four cases, averaging 3.5% of their mean size) and by 0.4 to 0.5 eV in SiO₂ (three, 23%). It moved two in amorphous Al₂O₃ by −0.1 and +0.7 eV, the second of which had rebuilt the small cell's glass, and two at an interface by up to 0.06 eV. A harder search, from other random starts, agreed within 0.02 eV in 22 of 23 sampled cases, and lowered one O vacancy in a glass by 1.4 eV (23%). Both used only PET-MAD. Further starts from another learned potential lowered 5 of 50 cases by over 0.1 eV, by a median of 0.4 eV (19%) and up to 4.8, and the method says whether this case had those. No search annealed, so a lower form can still be missed, above all in a glass.", "notes": ["In HSE06 the spins of far atoms differ from the clean stack's, which adds noise to that energy."], "conventions": "A formation energy exchanges atoms with fcc Al and hcp Hf. A solid element has its r²SCAN structure and no spin, and a hybrid's energy for a metal is a doubtful zero. Edges and peaks count from the Fermi level, and the near atoms' places from the defect, with z rising through the oxide from interface 1 to 2. The barrier runs from the Fermi level to the oxide's conduction edge, and HSE06's is for its own relaxed stack. The bands' shift fades towards a far electrode because the two are shorted. A peak is one in the density of Kohn–Sham states on the oxide's atoms near the defect, between −5 and +2.8 eV, and isn't a charge transition level. An orbital of both spins that lay wholly on those atoms would count as two states. The defect's charge state counts from the clean site, and is inferred from the count of electrons, the spin and the electrode's gain of Bader electrons, where those agree. Other charge states are given if they were found within 0.7 eV in r²SCAN, or 0.35 in HSE06. The electrode's gain is a tenth to four fifths of the charge, since the oxide's polarisation offsets part of it, and its outer layer can take part.", "the_site_in_the_clean_stack_in_r²SCAN": [{"atom": "Hf206", "bonds_angstrom": ["O 2.03", "O 2.06", "O 2.13", "O 2.14", "O 2.14", "O 2.25", "O 2.26"], "bader_charge": 2.73}], "formation_energy_eV": {"HSE06": 2.89, "LAK": 2.82, "r²SCAN": 2.94}, "inferred_charge_state": {"HSE06": "−1", "LAK": "−1", "r²SCAN": "−1"}, "electron_barrier_of_the_clean_interface_eV": {"HSE06": 2.16, "LAK": 2.04, "r²SCAN": 1.93}, "agreement_of_the_functionals": {"formation_energy": "the same sign in all, with a spread of 0.12 eV, or 4% of its mean size"}, "relaxed_structure": {"HSE06": {"bonds_angstrom": {"Al305": {"O198": 1.86, "O222": 1.91, "O210": 1.93, "O194": 2.04, "O219": 2.05, "O189": 2.23}}, "largest_move_of_a_host_atom_angstrom": {"within 5 Å": 0.34, "beyond": 0.09}, "near_atoms_angstrom": {"Al305": [0.0, 0.0, 0.0], "O198": [-0.05, 1.51, -1.08], "O222": [-1.03, 0.76, 1.41], "O210": [1.55, 0.9, 0.73], "O194": [-1.3, -1.0, -1.2], "O219": [0.95, -1.47, 1.07], "O189": [1.26, -1.02, -1.52], "O216": [-1.73, -1.77, 1.3], "Hf202": [1.64, 2.6, -0.37], "Hf225": [2.46, -0.16, 2.17], "Hf184": [-0.18, -2.36, -2.45], "Hf203": [2.42, -2.4, -0.36], "Hf226": [-2.76, -0.22, 2.16], "O185": [2.61, 1.56, -1.83], "Hf232": [-0.2, -2.43, 2.58], "O186": [-2.69, 1.56, -1.81], "O218": [0.27, 3.47, 1.2]}}, "r²SCAN": {"bonds_angstrom": {"Al305": {"O198": 1.86, "O222": 1.92, "O210": 1.94, "O194": 2.04, "O219": 2.05, "O189": 2.17}}, "largest_move_of_a_host_atom_angstrom": {"within 5 Å": 0.34, "beyond": 0.09}}}, "other_minima_without_the_electronic_search": {"r²SCAN": [{"eV_higher": 1.0, "bonded_to": "four O"}]}, "electrons": {"HSE06": {"oxide_edges_nearest_the_defect_in_the_clean_stack_eV": {"valence": -3.52, "conduction": 2.16}, "those_edges_as_the_layer_of_defects_shifts_them_eV": {"valence": -3.19, "conduction": 2.49}, "peaks_that_it_adds_in_that_gap": "none found", "bader_electrons_gained_by_the_electrode": -0.41, "bader_charges": {"Al305": 2.59, "O198": -1.46, "O222": -1.47, "O210": -1.44, "O194": -1.48, "O219": -1.48, "O189": -1.43}, "their_changes_from_the_clean_stack": {"O198": -0.09, "O222": -0.11, "O210": -0.07, "O194": -0.07, "O219": -0.07, "O189": -0.02}, "spin_on_the_near_atoms_muB": 0.0, "shift_of_the_oxide's_bands_eV_by_distance_from_that_interface": {"4 Å": 0.16, "7 Å": 0.28, "11 Å": 0.33, "15 Å": 0.23, "18 Å": 0.14}}, "LAK": {"oxide_edges_nearest_the_defect_in_the_clean_stack_eV": {"valence": -2.76, "conduction": 2.04}, "those_edges_as_the_layer_of_defects_shifts_them_eV": {"valence": -2.43, "conduction": 2.37}, "peaks_that_it_adds_in_that_gap": "none found", "bader_electrons_gained_by_the_electrode": -0.37, "bader_charges": {"Al305": 2.6, "O198": -1.46, "O222": -1.47, "O210": -1.44, "O194": -1.48, "O219": -1.48, "O189": -1.44}, "their_changes_from_the_clean_stack": {"O198": -0.09, "O222": -0.11, "O210": -0.07, "O194": -0.07, "O219": -0.07, "O189": -0.03}, "spin_on_the_near_atoms_muB": 0.0, "shift_of_the_oxide's_bands_eV_by_distance_from_that_interface": {"4 Å": 0.16, "7 Å": 0.28, "11 Å": 0.33, "15 Å": 0.23, "18 Å": 0.12}}, "r²SCAN": {"oxide_edges_nearest_the_defect_in_the_clean_stack_eV": {"valence": -2.65, "conduction": 1.93}, "those_edges_as_the_layer_of_defects_shifts_them_eV": {"valence": -2.33, "conduction": 2.25}, "peaks_that_it_adds_in_that_gap": "none found", "bader_electrons_gained_by_the_electrode": -0.36, "bader_charges": {"Al305": 2.6, "O198": -1.44, "O222": -1.45, "O210": -1.42, "O194": -1.46, "O219": -1.46, "O189": -1.42}, "their_changes_from_the_clean_stack": {"O198": -0.1, "O222": -0.11, "O210": -0.08, "O194": -0.07, "O219": -0.07, "O189": -0.03}, "spin_on_the_near_atoms_muB": 0.0, "shift_of_the_oxide's_bands_eV_by_distance_from_that_interface": {"4 Å": 0.16, "7 Å": 0.27, "11 Å": 0.32, "15 Å": 0.22, "18 Å": 0.12}}}, "run_times": ["search of the defect's forms with the learned potential PET-MAD (304 atoms): 175 s on 16 vCPUs (Intel Xeon).", "relaxation with r²SCAN (304 atoms): 142 s on 16 vCPUs (AMD EPYC).", "single point with r²SCAN, 3 runs (304 atoms): 328 to 2,258 s each on 32 vCPUs (AMD EPYC, AMD EPYC 9755).", "relaxation with r²SCAN, 5 runs (304 atoms): 591 to 1,666 s each on 32 vCPUs (AMD EPYC, AMD EPYC 9755, Intel Xeon).", "relaxation with r²SCAN, 2 runs (304 atoms): 31 to 46 s each on one H100.", "relaxations with a learned potential, and not DFT (304 atoms): 16 s on one shared H100.", "single point with r²SCAN (304 atoms): 25 s on one H100.", "single point with HSE06, 2 runs (304 atoms): 528 to 545 s each on one H200.", "relaxation with HSE06 (304 atoms): 57 s on one H200.", "relaxation with HSE06 (304 atoms): 1,143 s on one H100.", "single point with HSE06 (304 atoms): 600 s on one H100.", "single point with LAK (304 atoms): 719 s on 32 vCPUs (AMD EPYC).", "single point with LAK (304 atoms): 58 s on one H100."]}